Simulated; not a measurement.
{"material": "amorphous Al₅₈Sc₄₂ oxide", "family": "amorphous high-κ oxides", "design": {"base": "Al", "second": "Sc", "second_percent": 42, "third": null, "third_percent": 0, "fourth": null, "fourth_percent": 0, "nitrogen": 0}, "nominal_atomic_percent": {"Al": 23.2, "O": 60.0, "Sc": 16.8}, "method": "One cell of this glass, which learned potentials quenched from the melt and DFT then relaxed. One cell's values scatter about the glass's. Springs kept the hot anions from pairing. So fast a quench leaves more disorder than a real glass has, and the composition may really crystallise or unmix. VASP then calculated the cells in r²SCAN+rVV10 at one k-point, without spin. A cell counts as relaxed if no force is over 0.15 eV/Å. A learned potential proposes how the ions follow a strain or a field, and directions in which it slides are pinned. That can leave one cell's modulus a fifth too high. The moduli are Voigt's averages, an upper bound. Neighbours are counted within 1.32 times the cation's usual distance to its three nearest anions, and their means are over the cations. The mean bond length averages each kind of bond's median. The formation energy is from the elements' crystals and molecules, whose runs had their own cutoff and k-meshes, with no correction. The electrons' responses are plain r²SCAN's. The spectrum is of independent electrons on a finer mesh, with the empty bands raised by HSE06's shift. Tauc's line is fitted where α is 30,000 to 200,000 per cm, and no gap is given where it ends well below the cells' lowest transitions. The index is at 633 nm, from ε∞ in a finite field, with that spectrum's dispersion.", "check_against_measurements": {"summary": "Against measurements on dense films and bulk glasses of oxides and oxynitrides, this method's mean error, and its root-mean-square error in a change, were: density 1% low and 5% (45 cases); Young's modulus 18% low and 21% (29 cases); index 1% high and 3% (34 cases); dielectric constant κ 3% low and 37% (76 cases); Tauc gap 13% low and 23% (31 cases, and 1 with no value). Over amorphous materials of all sorts, they were 1% high and 2% for 50 bond lengths, and 1% high and 13% for 53 coordination numbers. No formation energy or thermal conductivity was compared.", "properties": {"density": {"bar": "met", "least_change_taken_as_resolved": "12%"}, "Young's modulus": {"bar": "missed, with an error in a change of 21% (23% among films), against a bar of 11% and 64% for predicting no change", "least_change_taken_as_resolved": "26%"}, "refractive index": {"bar": "missed, with an error in a change of 4.1% among films, against a bar of 3.5% and 19% for predicting no change", "least_change_taken_as_resolved": "7%"}, "dielectric constant κ": {"bar": "missed, with an error in a change of 37% (45% among films), against a bar of 15% and 90% for predicting no change", "least_change_taken_as_resolved": "57%"}, "Tauc gap": {"bar": "missed, with an error in a change of 23%, against a bar of 9% and 39% for predicting no change", "least_change_taken_as_resolved": "26%"}, "mean bond length": {"bar": "missed, with an error in a change of 2.7% among films, against a bar of 2% and 22% for predicting no change", "least_change_taken_as_resolved": "4%"}, "mean coordination number": {"bar": "missed, with an error in a change of 13% (15% among films), against a bar of 10% and 69% for predicting no change", "least_change_taken_as_resolved": "17%"}}}, "atoms_in_the_cell": {"Al": 23, "O": 60, "Sc": 17}, "density_g_per_cm3": 3.348, "youngs_modulus_gpa": 146.085, "mean_coordination": 5.1, "mean_bond_length_angstrom": 1.958, "formation_energy_ev_per_atom": -3.459, "bulk_modulus_gpa": 113.379, "shear_modulus_gpa": 56.831, "failures": [], "structure_from_the_learned_potential": {"cubic_cell_side_angstrom": 10.516, "positions_angstrom": {"Al": [[7.409, 0.387, 4.865], [4.09, 6.225, 8.271], [10.265, 9.779, 8.353], [7.012, 6.062, 3.488], [5.322, 10.279, 10.465], [3.57, 2.403, 3.727], [2.924, 7.309, 6.011], [0.791, 6.063, 4.715], [1.291, 4.815, 7.58], [4.012, 5.389, 2.327], [5.503, 7.641, 1.9], [4.793, 10.323, 2.877], [8.856, 2.093, 1.716], [1.09, 2.908, 5.219], [7.909, 9.404, 2.66], [5.693, 5.446, 0.155], [3.086, 3.934, 10.061], [6.31, 10.437, 7.718], [6.149, 3.314, 5.177], [2.859, 10.209, 5.189], [2.714, 1.166, 0.871], [9.558, 7.046, 7.101], [0.704, 1.971, 7.667]], "O": [[8.676, 8.266, 1.453], [6.768, 7.835, 3.181], [10.01, 8.782, 6.984], [3.701, 1.29, 5.226], [0.933, 7.603, 0.819], [1.03, 6.08, 2.907], [5.545, 3.326, 6.82], [8.773, 0.298, 1.565], [0.364, 4.319, 4.503], [5.534, 5.417, 8.851], [0.219, 3.552, 8.362], [10.333, 2.074, 6.064], [8.908, 2.477, 0.032], [4.659, 0.398, 7.837], [3.462, 9.542, 3.653], [3.845, 7.136, 2.387], [3.131, 4.154, 3.134], [1.799, 2.181, 3.768], [10.109, 2.508, 2.829], [7.217, 1.401, 8.216], [6.471, 9.545, 9.294], [2.085, 0.942, 7.818], [8.646, 6.074, 10.444], [3.593, 0.08, 10.312], [5.782, 5.561, 2.29], [3.375, 7.691, 8.964], [4.359, 6.498, 6.586], [3.916, 5.116, 0.571], [8.631, 5.545, 3.077], [8.824, 10.042, 4.152], [7.789, 3.973, 8.472], [1.152, 9.177, 9.211], [4.049, 2.885, 9.075], [2.571, 5.189, 8.828], [0.156, 6.207, 8.249], [6.263, 1.23, 0.264], [0.149, 4.69, 0.833], [6.923, 9.997, 6.214], [0.304, 9.065, 2.894], [6.479, 0.091, 3.354], [5.28, 9.362, 1.469], [2.267, 2.868, 0.674], [6.248, 3.819, 0.333], [5.25, 2.889, 3.787], [9.841, 6.873, 5.35], [7.643, 2.891, 2.655], [6.068, 7.155, 0.301], [2.044, 3.305, 6.651], [1.786, 7.676, 4.666], [9.876, 0.973, 8.357], [7.936, 6.942, 7.792], [9.111, 9.36, 9.64], [1.123, 10.424, 5.004], [1.77, 5.909, 6.254], [4.006, 1.331, 2.225], [3.056, 9.02, 6.494], [1.24, 0.376, 1.379], [8.648, 4.376, 6.191], [6.651, 5.02, 4.886], [7.562, 2.147, 5.252]], "Sc": [[0.431, 0.632, 3.24], [8.599, 2.605, 7.098], [3.034, 9.772, 8.435], [5.947, 2.579, 1.839], [8.181, 0.707, 9.877], [10.405, 9.368, 0.839], [9.784, 6.383, 1.615], [6.075, 2.978, 9.033], [8.832, 3.872, 4.217], [10.372, 8.863, 4.957], [9.414, 4.328, 9.787], [3.757, 2.097, 7.188], [1.522, 7.173, 9.509], [6.966, 5.307, 7.115], [1.155, 3.925, 2.374], [7.757, 7.732, 9.836], [2.02, 7.951, 2.698]]}}, "structure_relaxed_by_dft": {"cubic_cell_side_angstrom": 10.516, "positions_angstrom": {"Al": [[7.401, 0.38, 4.864], [4.098, 6.23, 8.283], [10.273, 9.78, 8.351], [7.006, 6.065, 3.497], [5.326, 10.291, 10.469], [3.565, 2.408, 3.722], [2.91, 7.313, 6.018], [0.784, 6.057, 4.712], [1.304, 4.814, 7.589], [4.009, 5.392, 2.325], [5.499, 7.649, 1.898], [4.786, 10.329, 2.879], [8.853, 2.09, 1.709], [1.099, 2.908, 5.215], [7.899, 9.404, 2.653], [5.709, 5.447, 0.161], [3.085, 3.93, 10.06], [6.311, 10.425, 7.715], [6.148, 3.317, 5.18], [2.845, 10.215, 5.188], [2.714, 1.168, 0.87], [9.566, 7.042, 7.101], [0.709, 1.976, 7.666]], "O": [[8.676, 8.274, 1.447], [6.767, 7.837, 3.179], [10.023, 8.773, 6.988], [3.687, 1.294, 5.225], [0.926, 7.606, 0.825], [1.016, 6.083, 2.906], [5.559, 3.314, 6.827], [8.762, 0.297, 1.555], [0.365, 4.313, 4.496], [5.547, 5.425, 8.856], [0.233, 3.556, 8.372], [10.336, 2.082, 6.06], [8.908, 2.474, 0.025], [4.664, 0.4, 7.835], [3.44, 9.553, 3.644], [3.835, 7.141, 2.363], [3.126, 4.156, 3.132], [1.797, 2.18, 3.761], [10.107, 2.508, 2.82], [7.227, 1.383, 8.212], [6.463, 9.546, 9.301], [2.09, 0.948, 7.827], [8.639, 6.074, 10.445], [3.6, 0.089, 10.308], [5.779, 5.567, 2.296], [3.376, 7.695, 8.973], [4.35, 6.514, 6.596], [3.939, 5.086, 0.575], [8.623, 5.536, 3.079], [8.823, 10.054, 4.139], [7.79, 3.958, 8.47], [1.151, 9.172, 9.219], [4.064, 2.893, 9.082], [2.582, 5.191, 8.834], [0.163, 6.205, 8.25], [6.257, 1.253, 0.255], [0.154, 4.7, 0.819], [6.925, 9.975, 6.21], [0.294, 9.066, 2.892], [6.47, 0.09, 3.36], [5.29, 9.374, 1.471], [2.258, 2.867, 0.669], [6.304, 3.836, 0.337], [5.246, 2.889, 3.792], [9.835, 6.865, 5.348], [7.643, 2.882, 2.658], [6.067, 7.16, 0.301], [2.044, 3.304, 6.658], [1.774, 7.673, 4.669], [9.887, 0.974, 8.362], [7.954, 6.93, 7.804], [9.114, 9.356, 9.63], [1.11, 10.426, 5.005], [1.766, 5.896, 6.248], [4.002, 1.335, 2.221], [3.033, 9.026, 6.492], [1.244, 0.371, 1.379], [8.64, 4.361, 6.187], [6.638, 5.028, 4.893], [7.556, 2.139, 5.252]], "Sc": [[0.425, 0.627, 3.245], [8.594, 2.591, 7.094], [3.032, 9.772, 8.439], [5.945, 2.604, 1.842], [8.196, 0.701, 9.875], [10.416, 9.374, 0.829], [9.772, 6.387, 1.615], [6.093, 2.952, 9.061], [8.84, 3.856, 4.205], [10.362, 8.859, 4.956], [9.404, 4.332, 9.779], [3.768, 2.104, 7.19], [1.524, 7.167, 9.52], [6.968, 5.299, 7.124], [1.153, 3.924, 2.364], [7.756, 7.734, 9.826], [2.009, 7.953, 2.696]]}}, "run_times": ["melt and quench on the learned potential PET-MAD-S 1.6 (with VASP's single points, to correct its pressure), 6 runs (100 atoms): 6,770 to 10,645 s each on 4 vCPUs (AMD EPYC, Intel Xeon).", "r²SCAN+rVV10 relaxation in VASP, 6 runs (100 atoms): 331 to 3,418 s each on 16 vCPUs (AMD EPYC, Intel Xeon).", "r²SCAN response to a field in VASP, 4 runs (100 atoms): 546 to 1,874 s each on 16 vCPUs (AMD EPYC, Intel Xeon).", "r²SCAN+rVV10 force constants in VASP, 4 runs (100 atoms): 447 to 1,649 s each on 16 vCPUs (AMD EPYC, Intel Xeon).", "r²SCAN+rVV10 elastic constants in VASP, 6 runs (100 atoms): 701 to 1,746 s each on 16 vCPUs (AMD EPYC).", "HSE06 levels in VASP, 4 runs (100 atoms): 150 to 205 s each on 16 vCPUs (AMD EPYC, Intel Xeon).", "r²SCAN optical spectrum in VASP, 4 runs (100 atoms): 664 to 1,206 s each on 16 vCPUs (AMD EPYC)."]}